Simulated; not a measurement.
{"formula": "Ba6RhAu2In", "space_group": "R3", "property": "relaxed structure and formation energy", "method": {"name": "r²SCAN", "program": "dft", "known_error": "On alloys and other crystals with few anions or none in our tests, it missed measured formation enthalpies by 0.05 eV per atom and volumes by 1.5% on average. Its competing phases and elements may have used any of our builds. Put on one zero, their energies agreed within 0.13 meV per atom in nine of ten, but about one magnetic run in fifty ended in another state."}, "notes": ["In our tests the cohesive energies of 22 transition metals missed by 0.4 eV per atom on average, and a compound carries its elements' errors in proportion.", "A label such as Ba1 counts that element's sites, in the structure's order.", "The formation energy is relative to bcc Ba, fcc Rh, fcc Au and tetragonal In."], "values": {"formation_energy_eV_per_atom": -0.455, "cohesive_energy_eV_per_atom": 3.15, "band_gap_eV": 0.0, "states_at_fermi_level_per_eV_per_atom": null, "unenhanced_sommerfeld_coefficient_mJ_per_K2_per_mol_of_atoms": null, "density_g_per_cm3": 5.63, "volume_Å3_per_atom": 42.35, "magnetic_order": "ferrimagnetic", "kind_of_order_is_decided_in_this_method": false, "net_moment_μB_per_formula_unit": 0.19, "dimensions_of_bonding": 3, "is_polar": true, "nearest_neighbours_Å": {"Au–In": 2.82, "Ba–Rh": 3.0, "Rh–Au": 3.11}, "neighbours": {"Ba1": "1 Rh at 3.00 Å, 2 Au at 3.26 and 3.43 Å, 1 In at 3.67 Å and 1 Ba at 4.18 Å", "Ba2": "1 Rh at 3.24 Å, 2 Au at 3.36 and 3.38 Å, 1 In at 3.55 Å and 3 Ba (1 at 4.18 and 2 at 4.23 Å)", "Rh": "6 Ba (3 at 3.00 and 3 at 3.24 Å) and 1 Au at 3.11 Å", "Au1": "1 In at 2.82 Å and 6 Ba (3 at 3.36 and 3 at 3.43 Å)", "Au2": "1 Rh at 3.11 Å and 6 Ba (3 at 3.26 and 3 at 3.38 Å)", "In": "1 Au at 2.82 Å and 6 Ba (3 at 3.55 and 3 at 3.67 Å)"}, "energy_above_hull_meV_per_atom": null}, "structure": {"cell": {"a": 8.137, "c": 22.153}, "sites": [["Ba", "9b", 0.0092, 0.6555, 0], ["Ba", "9b", 0.0123, 0.3927, 0.1787], ["Rh", "3a", 0, 0, 0.6079], ["Au", "3a", 0, 0, 0.2318], ["Au", "3a", 0, 0, 0.7484], ["In", "3a", 0, 0, 0.1046]], "relaxed_in": "r²SCAN", "before_relaxation": {"source": "a calculated one from the Alexandria database", "space_group": "R3", "cell": {"a": 8.231, "c": 22.464}, "sites": [["Ba", "9b", 0.0021, 0.649, 0], ["Ba", "9b", 0.0115, 0.3854, 0.1783], ["Rh", "3a", 0, 0, 0.5969], ["Au", "3a", 0, 0, 0.2338], ["Au", "3a", 0, 0, 0.7526], ["In", "3a", 0, 0, 0.102]]}}, "notes_on_the_results": {"notes": ["A learned potential took the first steps in at least one of the crystal's relaxations, and DFT finished the one that gave this structure. No distortion of lower symmetry was looked for, except any that an order of spins or orbitals brings, so the crystal may be unstable against one.", "The energy above the hull has no value, since the competing phases weren't searched for spins that no one atom holds, which could lower them too. Nor were the elements, so the formation energy may be too low. The crystal's state without spin lies at least 75 meV per atom above the hull, by our list of measured and predicted phases in the same method, and perhaps much more.", "The magnetic order is undecided, since the lowest states are too close to rank with confidence. The spin density's absolute value adds up to 1.44 μB per formula unit, and the moments within atomic spheres, without their signs, to 0.05. Before it's relaxed, this state lies 4.2 meV per atom below the one without spin, and 4.1 on a finer k-mesh. DFT often gives a metal weak moments that the real one lacks, so this one's may not be real.", "The lowest antiferromagnetic state lies 1.0 meV per atom above this one, with the full k-points and before either is relaxed.", "Its bands and formation energy have no values with spin–orbit coupling, since the run with it ended with other moments than the run without, which may or may not be the coupling's doing. Those runs have no gap, with the coupling or without it.", "No value is given for the states at the Fermi level or the Sommerfeld coefficient, since the states vary too steeply with energy there for an average to describe them."]}, "run_times": {"relaxation_and_ground_state": ["The learned potential PET-MAD, first guess at the structure, which DFT may not use (10 atoms): 11 s on 4 vCPUs (AMD EPYC).", "r²SCAN single point, 3 runs (10 atoms): from 31 s (98 k-points, light settings) to 63 s (25 k-points, spin-polarised) on 4 vCPUs (Intel Xeon), summing to 2.5 min.", "r²SCAN single point, 2 runs (10 atoms, 98 k-points, spin-polarised, light settings): 17 to 44 s each on 16 vCPUs.", "r²SCAN relaxation, 4 runs (10 atoms): from 15 s (6×6×6 k-mesh, 2 steps) to 36 s (50 k-points, spin-polarised, 6 steps) on 16 vCPUs (AMD EPYC), summing to 93 s.", "r²SCAN single point, 15 runs: from 31 s (10 atoms, 4×4×4 k-mesh, light settings) to 12 min (20 atoms, 32 k-points, spin-polarised, light settings) on 4 vCPUs (Intel Xeon), summing to 48 min.", "r²SCAN single point (10 atoms, 8×8×8 k-mesh, spin-polarised): 22 min on 4 vCPUs (Intel Xeon).", "r²SCAN single point (10 atoms, 8×8×8 k-mesh, spin-polarised): 12 min on 16 vCPUs (Intel Xeon).", "r²SCAN relaxation (10 atoms, 6×6×6 k-mesh, spin-polarised, 5 steps): 6.4 min on 4 vCPUs (Intel Xeon).", "r²SCAN single point with band energies (10 atoms, 6×6×6 k-mesh, bands at 90 k-points, spin-polarised): 9.2 min on 4 vCPUs (Intel Xeon).", "r²SCAN single point with density of states (10 atoms, 4×4×4 k-mesh, 8×8×8 k-mesh for the density of states, spin-polarised): 2.1 min on 4 vCPUs (Intel Xeon).", "r²SCAN+SOC single point with density of states (10 atoms, 4×4×4 k-mesh, 8×8×8 k-mesh for the density of states): 8.7 min on 16 vCPUs (Intel Xeon).", "Together these used 12 vCPU-hours."]}}